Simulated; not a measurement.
{"formula": "V6WCo", "space_group": "Pm-3", "property": "relaxed structure and formation energy", "method": {"name": "r²SCAN", "program": "dft", "known_error": "On alloys and other crystals with few anions or none in our tests, it missed measured formation enthalpies by 0.05 eV per atom and volumes by 1.5% on average. Its competing phases and elements may have used any of our builds. Put on one zero, their energies agreed within 0.13 meV per atom in nine of ten, but about one magnetic run in fifty ended in another state."}, "notes": ["A learned potential took the relaxation's first steps, and DFT finished it. No distortion of lower symmetry was looked for, except any that an order of spins or orbitals brings, so the crystal may be unstable against one.", "The values with spin–orbit coupling rest on a further run, with no atom moved. All the others leave it out.", "The hull is built from a list of measured and predicted phases of these elements, in the same method. Most of those were relaxed by a learned potential and then loosely by DFT, which in a few left the potential's cell as it was.", "In our tests the cohesive energies of 22 transition metals missed by 0.4 eV per atom on average, and a compound carries its elements' errors in proportion.", "The states at the Fermi level are averaged over about 0.1 eV.", "The formation energy is relative to bcc V, bcc W and ferromagnetic fcc Co (lower in r²SCAN than its usual form).", "Our list of phases has no other structure of this formula, so none was compared.", "r²SCAN puts the magnetic metals Cr, Fe and Co too low in energy beside many of their compounds, so one that has been made can seem unstable, most of all where that element is among its competing phases. In our tests, the formation energies of CoSb, Co₂P, Zr₂Co, HfCo₂, FeGe, FeSi and Cr₃Si lay about 0.1 to 0.2 eV per atom above measured ones, but those of Pt's alloys with Cr or Fe (CrPt₃, FePt, FePt₃ and Fe₃Pt) lay about as far below."], "values": {"formation_energy_eV_per_atom": -0.02, "energy_above_hull_meV_per_atom": 85, "cohesive_energy_eV_per_atom": 5.11, "band_gap_eV": 0.0, "states_at_fermi_level_per_eV_per_atom": 1.11, "unenhanced_sommerfeld_coefficient_mJ_per_K2_per_mol_of_atoms": 2.62, "density_g_per_cm3": 8.58, "volume_Å3_per_atom": 13.27, "magnetic_order": "none", "formation_energy_with_spin_orbit_eV_per_atom": -0.019, "band_gap_with_spin_orbit_eV": 0.0, "states_at_fermi_level_with_spin_orbit_per_eV_per_atom": 1.11, "dimensions_of_bonding": 3, "is_polar": false, "nearest_neighbours_Å": {"V–V": 2.31, "V–Co": 2.64, "V–W": 2.66}, "neighbours": {"V": "10 V (1 at 2.31, 1 at 2.42 and 8 at 2.90 Å), 2 Co at 2.64 Å and 2 W at 2.66 Å", "W": "12 V at 2.66 Å [icosahedron]", "Co": "12 V at 2.64 Å [icosahedron]"}, "lowest_mixture_of_other_formulas": [{"formula": "V3Co", "space_group": "Pm-3n", "share_of_atoms": 0.5, "formation_energy_eV_per_atom": -0.16, "structure_is_from": "the Materials Project"}, {"formula": "V2W", "space_group": "P-3m1", "share_of_atoms": 0.321, "formation_energy_eV_per_atom": -0.06, "structure_is_from": "Alexandria"}, {"formula": "V9W", "space_group": "P2_1/m", "share_of_atoms": 0.179, "formation_energy_eV_per_atom": -0.027, "structure_is_by_analogy": true}], "energy_above_that_mixture_meV_per_atom": 85}, "structure": {"cell": {"a": 4.735}, "sites": [["V", "6f", 0.2557, 0, 0.5], ["W", "1a", 0, 0, 0], ["Co", "1b", 0.5, 0.5, 0.5]], "relaxed_in": "r²SCAN", "before_relaxation": {"source": "a calculated one from the Alexandria database", "space_group": "Pm-3", "cell": {"a": 4.768}, "sites": [["V", "6f", 0.2553, 0, 0.5], ["W", "1a", 0, 0, 0], ["Co", "1b", 0.5, 0.5, 0.5]]}}, "notes_on_the_results": {"notes": ["No lower state came from starting with parallel or opposed spins."]}, "run_times": {"relaxation_and_ground_state": ["The learned potential PET-OMat, first guess at the structure, which DFT may not use (8 atoms): 8 s on 4 vCPUs (AMD EPYC).", "r²SCAN single point, 8 runs (8 atoms): from 7 s (432 k-points, light settings) to 43 s (432 k-points, spin-polarised, light settings) on 4 vCPUs (Intel Xeon), summing to 2.7 min.", "r²SCAN single point, 3 runs (16 atoms, spin-polarised, light settings): from 12 s (6×6×6 k-mesh) to 17 s (216 k-points) on 16 vCPUs, summing to 41 s.", "r²SCAN relaxation (8 atoms, 432 k-points, 5 steps): 21 s on 4 vCPUs (Intel Xeon).", "r²SCAN single point with band energies (8 atoms, 432 k-points, bands at 121 k-points): 19 s on 4 vCPUs (Intel Xeon).", "r²SCAN single point with density of states (8 atoms, 250 k-points, 2,000-point k-mesh for the density of states): 16 s on 4 vCPUs (AMD EPYC).", "r²SCAN+SOC single point with density of states (8 atoms, 250 k-points, 2,000-point k-mesh for the density of states): 14 s on 16 vCPUs (Intel Xeon).", "Together these used 30 vCPU-minutes."]}}